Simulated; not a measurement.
{"formula": "Ca8PdN4", "space_group": "F-43m", "property": "effective masses", "method": {"name": "r²SCAN without spin–orbit coupling or phonons, as the bare bands' conductivity masses, averaged over each edge's carriers at 300 K", "program": "The DFT code and BoltzTraP2 26.3.1", "known_error": "In our tests against HSE06 with spin–orbit coupling, r²SCAN's mean masses were 8% off for the electrons of 12 semiconductors and 13% off for the holes of nine, which were mostly too light."}, "notes": ["The distance to the next band is the least at one k-point, among the states within 0.1 eV of the edge.", "A density-of-states mass gives the effective density of states at 300 K, and can lie under the conductivity mass where a band isn't parabolic.", "Coordinates of k are in the reciprocal axes of the conventional cell."], "caution": "The crystal's structure or ground state is in some doubt; see the notes after the results.", "values": {"electron_mass_mₑ": 1.8, "electron_density_of_states_mass_mₑ": 8.4, "effective_density_of_conduction_states_at_300_K_per_cm3": 6.2e+20, "conduction_bottom_at": "near k = (0.67, 0.67, 0.02)", "distance_to_the_next_conduction_band_eV": 0.0, "hole_mass_mₑ": 0.18, "hole_density_of_states_mass_mₑ": 0.14, "effective_density_of_valence_states_at_300_K_per_cm3": 1.4e+18, "valence_top_at": "Γ", "distance_to_the_next_valence_band_eV": 1.53}, "structure": {"cell": {"a": 10.533}, "sites": [["Ca", "16e", 0.1453, 0.1453, 0.1453], ["Ca", "16e", 0.6082, 0.6082, 0.6082], ["Pd", "4a", 0, 0, 0], ["N", "16e", 0.3761, 0.3761, 0.3761]], "relaxed_in": "r²SCAN", "starting_structure": "a calculated one from the Alexandria database"}, "ground_state": {"method": "r²SCAN", "program": "dft", "energy_above_hull_meV_per_atom": 82, "magnetic_order": "none"}, "notes_on_the_results": {"notes": ["The remaining notes are on the crystal's structure and ground state.", "In r²SCAN, a gap as narrow as this crystal's is often half the real one, or less."]}, "run_times": {"this_property": ["r²SCAN single point with band energies, 3 runs (13 atoms, 5×5×5 k-mesh): from 13 s (bands at 1 k-point) to 17 s (bands at 14 k-points) on 4 vCPUs (AMD EPYC), summing to 46 s.", "r²SCAN single point with band energies, 4 runs (13 atoms, 5×5×5 k-mesh): from 12 s (bands at 194 k-points) to 28 s (bands at 320 k-points) on 16 vCPUs (AMD EPYC), summing to 72 s.", "BoltzTraP2, band interpolation and Boltzmann transport (13 atoms, 4 bands, 280 irreducible k-points): 9 s on 4 vCPUs (AMD EPYC).", "Together these used 23 vCPU-minutes."]}}